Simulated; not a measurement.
{"formula": "Ti6CuAl5", "space_group": "Cmmm", "property": "Bader charges", "method": {"name": "r²SCAN, with Bader's analysis of the density", "program": "our DFT code", "known_error": "In our tests on over 100 crystals, our DFT code's and VASP's mean charges of an element differed by 0.01 e in the median, and by about 0.3 e at most, in perchlorates, where our DFT code's match a calculation with all the electrons."}, "notes": ["Sites are numbered by element in the order of the structure's list, and are given only where an element's atoms differ by 0.05 e or more.", "A Bader charge is not an oxidation state: in a salt it's usually smaller, and in an alloy it also counts how the atoms share the space.", "Our own script averages the atoms' charges, and gives any maximum of the density on a bond between two like atoms of a non-metal or metalloid to those atoms.", "Electrons between the atoms, as in an electride, count as an atom's unless the density has a maximum there.", "The remaining notes are on the crystal's structure and ground state.", "r²SCAN can give a metal moments that are too large, or that the real one lacks, and can choose the wrong order."], "values": {"mean_charges_e": {"Ti": 0.86, "Cu": -1.46, "Al": -0.74}, "charges_of_unlike_sites_e": {"Al1": -0.82, "Al2": -0.61, "Al3": -0.83}, "mean_basin_volumes_Å3": {"Ti": 12.7, "Cu": 19.5, "Al": 19.1}}, "structure": {"cell": {"a": 3.935, "b": 11.742, "c": 8.264}, "sites": [["Ti", "4k", 0, 0, 0.2522], ["Ti", "8n", 0, 0.3337, 0.2434], ["Cu", "2b", 0.5, 0, 0], ["Al", "2c", 0.5, 0, 0.5], ["Al", "4i", 0, 0.1584, 0], ["Al", "4j", 0, 0.1675, 0.5]], "relaxed_in": "r²SCAN", "starting_structure": "a calculated one from the Alexandria database"}, "ground_state": {"method": "r²SCAN", "program": "our DFT code", "energy_above_hull_meV_per_atom": 12, "magnetic_order": "antiferromagnetic"}, "run_times": {"this_property": ["Our DFT code, r²SCAN single point with Bader charges (12 atoms, 432 k-points, spin-polarised): 54 s on 16 vCPUs (AMD EPYC)."]}}